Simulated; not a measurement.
{"formula": "Fr2LiBr3", "space_group": "Cmcm", "property": "refractive index and optical absorption", "method": {"name": "r²SCAN+rVV10 by independent particles, moved to HSE06's gap, without excitons, local fields, phonons or spin–orbit coupling", "program": "dft", "known_error": "In our tests on 54 crystals with direct gaps over 1.2 eV, it missed the refractive index measured below the gap by 3% on average, while Abbe numbers were about a quarter too high, and absorption near the edge was often only half the measured."}, "notes": ["The onsets rest on HSE06's gap, which is too narrow in such halides, and leave out excitons, which lower a real edge and so take back part of that error. In our tests on five, that gap lay from 1.5 eV under the measured edge of absorption to 0.3 above it.", "The remaining notes are on the crystal's structure and ground state.", "Nearly all the compounds of Fr from which the hull is built are copies of like elements' compounds, so a missing competing phase is likelier than usual.", "The gap of a halide in r²SCAN+rVV10 is typically 25 to 35% too narrow, by our tests.", "With spin–orbit coupling a gap in r²SCAN+rVV10 is usually too narrow, so it needn't be nearer the real one than the gap without."], "caution": "Some of these results are doubtful; see the notes after them.", "structure": {"cell": {"a": 4.444, "b": 24.578, "c": 8.12}, "sites": [["Fr", "4c", 0, 0.0034, 0.25], ["Fr", "4c", 0, 0.822, 0.25], ["Li", "4c", 0, 0.6481, 0.25], ["Br", "4c", 0, 0.202, 0.25], ["Br", "8f", 0, 0.4116, 0.0024]], "relaxed_in": "r²SCAN+rVV10", "starting_structure": "a guess, made by putting other elements into another crystal's structure, with its cell estimated from like compounds, by learned potentials and a fit to DFT's volumes"}, "values": {"refractive_index_at_long_wavelengths": 1.73, "electronic_permittivity": 3.0, "refractive_index_at_589_nm": 1.76, "refractive_index_at_589_nm_by_polarisation": {"along a": 1.76, "along b": 1.76, "along c": 1.75}, "birefringence_at_long_wavelengths": 0.009, "birefringence_at_589_nm": 0.01, "abbe_number": 38, "onset_of_direct_absorption_at_1_per_μm_eV": 5.33, "onset_above_band_gap_eV": 0.08, "onset_of_direct_absorption_at_10_per_μm_eV": 6.43, "direct_absorption_at_589_nm_per_μm": 0, "efficiency_of_an_ideal_solar_cell_0.5_μm_thick_by_direct_absorption_percent": 0.0}, "ground_state": {"method": "r²SCAN+rVV10", "program": "dft", "energy_above_hull_meV_per_atom": 10, "magnetic_order": "none"}, "notes_on_the_results": {"notes": ["Every transition is moved up by 0.57 eV, which makes the least direct gap 5.26 eV, as in HSE06. That is also its band gap, to within 0.02 eV.", "The transition across r²SCAN+rVV10's least direct gap, at Γ, is allowed: its Kane energy 2|p|²/m is 2.13 eV, as a mean over polarisations (0.00 along a, 0.00 along b and 6.4 along c). Another strong transition lies only 0.08 eV higher, and isn't counted.", "Some polarisation reaches 1 per μm at 5.28 eV, and at 5.38 eV all of them do, a spread of 0.10 eV. By axis, it is first reached at 5.33 eV along a, 5.38 eV along b and 5.28 eV along c.", "Up to 12 eV, the mean ε₂, smoothed by 0.1 eV, has peaks of 4.4 at 7.9 eV and 3.8 at 9.9 eV.", "Spin–orbit coupling, which is left out, narrows the least direct gap by 0.22 eV, and may move the onsets by as much."]}, "run_times": {"this_property": ["HSE06 single point with band energies (12 atoms, 36 k-points, bands at 3 k-points): 17 s on 32 vCPUs (Intel Xeon).", "r²SCAN+rVV10 single point with independent-particle optics, 2 runs (12 atoms, 40 k-points): 75 s (1 k-point for the optics, 40 empty bands) and 10 min (75 empty bands, k·p interpolation between the k-points) on 4 vCPUs (Intel Xeon).", "Together these used 56 vCPU-minutes."]}}